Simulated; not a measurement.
{"formula": "EuNiF5", "space_group": "C2/c", "property": "effective masses", "method": {"name": "r²SCAN+U without spin–orbit coupling or phonons, as the bare bands' conductivity masses, averaged over each edge's carriers at 300 K", "program": "The DFT code and BoltzTraP2 26.3.1"}, "notes": ["A carrier's mass is the harmonic mean over directions.", "The distance to the next band is the least at one k-point, among the states within 0.1 eV of the edge.", "The masses are averaged over magnetic domains.", "Spin–orbit coupling on its heavy atoms can change the masses markedly.", "The moments are held in their order, which a real crystal may have lost at 300 K. Another order, even of nearly the same energy, can halve or double a heavy mass.", "Values are capped at 50 mₑ. A heavier mass is only rough, and the interpolation's noise can make it far too light.", "These masses can depend strongly on the U, and with the same U two codes differed by a quarter in one of our tests. Real carriers in such a crystal may hop as small polarons, which are left out.", "The remaining notes are on the crystal's structure and ground state.", "r²SCAN puts Eu's filled 4f levels too high, which narrows the gap of a compound of divalent Eu or closes it, and its volume can be 5% too small. It also binds trivalent Eu too weakly, by about 0.6 eV for each Eu atom beyond its usual error, in our test against measurement.", "Beside the open 4f shell of trivalent Ce, Eu or Yb, the gap in r²SCAN+U usually opens at the 4f levels, and was 4 to 8 times too narrow in our tests on five oxides.", "r²SCAN+U can choose the wrong magnetic order, or give one to a crystal that really has none."], "caution": "Some of these results are doubtful; see the notes after them.", "structure": {"cell": {"a": 9.057, "b": 6.558, "c": 7.679, "beta": 114.91}, "sites": [["Eu", "4e", 0, 0.445, 0.25], ["Ni", "4a", 0, 0, 0], ["F", "4e", 0, 0.0884, 0.25], ["F", "8f", 0.0158, 0.3049, 0.9703], ["F", "8f", 0.2366, 0.0325, 0.6228]], "relaxed_in": "r²SCAN+U (U = 2.4 eV on Ni)", "starting_structure": "a guess, made by putting other elements into another crystal's structure, and relaxing or resizing it with learned potentials"}, "values": {"electron_mass_mₑ": 21, "electron_masses_by_direction_mₑ": {"normal to the bc plane": 7.5, "along b": "over 50", "along c": "over 50"}, "electron_density_of_states_mass_mₑ": 20, "effective_density_of_conduction_states_at_300_K_per_cm3": 2.2e+21, "distance_to_the_next_conduction_band_of_its_spin_eV": 0.0, "hole_mass_mₑ": 15, "hole_masses_by_direction_mₑ": {"at 2° from the normal to the bc plane": 6.1, "along b": 48, "at 2° from c": "over 50"}, "hole_density_of_states_mass_mₑ": 14, "effective_density_of_valence_states_at_300_K_per_cm3": 1.2e+21, "distance_to_the_next_valence_band_of_its_spin_eV": 0.0}, "ground_state": {"method": "r²SCAN+U", "program": "dft", "energy_above_hull_meV_per_atom": 68, "magnetic_order": "antiferromagnetic"}, "notes_on_the_results": {"notes": ["Electrons: 7.49 mₑ normal to the bc plane, 200 along b and 390 along c, with a harmonic mean of 21.3. Their density-of-states mass, with all bands and valleys, is 19.9 mₑ. At the edge's own wavevector, the next band of its spin lies 0.09 eV higher. Among the states within 0.1 eV of the edge, that vertical distance falls to zero.", "Holes: 6.09 mₑ at 2° from the normal to the bc plane, 48.1 along b and 110 at 2° from c, with a harmonic mean of 15.5. Their density-of-states mass, with all bands and valleys, is 13.5 mₑ. At the edge's own wavevector, the next band of its spin lies 0.14 eV lower. Among the states within 0.1 eV of the edge, that vertical distance falls to zero.", "The gap of these bands, 0.70 eV, is well under HSE06's, 3.33, but HSE06 can overstate the gaps of such compounds, so either may be the nearer.", "The magnetic cell is twice as large as the crystal's primitive cell. That folds the bands, so the next band can be the same one, brought from another wavevector.", "The remaining notes are on the crystal's structure and ground state.", "Its Eu has a moment of about 6 μB, which marks it as trivalent, or nearly so. The real trivalent ion has no moment in its ground state, since its orbital moment, which is left out here, cancels its spin. r²SCAN+U also puts its one empty majority-spin 4f level at or just above the Fermi level, which closes any real gap or makes it far too narrow.", "In its magnetic order, a distortion strains the crystal by up to 0.6% and shifts atoms by up to 0.08 Å, which is averaged out in the structure that is given."], "on_the_method": {"known_error": "We have no test on magnets or on bands as narrow as its electrons' and holes', whose masses depend strongly on the functional and the U, and whose real carriers often hop as small polarons."}}, "run_times": {"this_property": ["r²SCAN+U single point with band energies, 8 runs (28 atoms, 120 k-points, spin-polarised): from 51 s (bands at 146 k-points) to 2.9 min (bands at 160 k-points) on 16 vCPUs, summing to 13 min.", "BoltzTraP2, band interpolation and Boltzmann transport (28 atoms, 18 bands, 427 irreducible k-points): 12 s on 4 vCPUs (AMD EPYC).", "Together these used 3.5 vCPU-hours."]}}